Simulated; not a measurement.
{"formula": "Ag4Au5Zn", "space_group": "P4/mmm", "property": "Bader charges", "method": {"name": "r²SCAN, with Bader's analysis of the density", "program": "our DFT code", "known_error": "In our tests on over 100 crystals, our DFT code's and VASP's mean charges of an element differed by 0.01 e in the median, and by about 0.3 e at most, in perchlorates, where our DFT code's match a calculation with all the electrons."}, "notes": ["Sites are numbered by element in the order of the structure's list, and are given only where an element's atoms differ by 0.05 e or more.", "A Bader charge is not an oxidation state: in a salt it's usually smaller, and in an alloy it also counts how the atoms share the space.", "Our own script averages the atoms' charges, and gives any maximum of the density on a bond between two like atoms of a non-metal or metalloid to those atoms.", "Electrons between the atoms, as in an electride, count as an atom's unless the density has a maximum there.", "The values leave out spin–orbit coupling."], "structure": {"cell": {"a": 2.91, "c": 20.096}, "sites": [["Ag", "2g", 0, 0, 0.1023], ["Ag", "2g", 0, 0, 0.3069], ["Au", "1c", 0.5, 0.5, 0], ["Au", "2h", 0.5, 0.5, 0.2046], ["Au", "2h", 0.5, 0.5, 0.4115], ["Zn", "1b", 0, 0, 0.5]], "relaxed_in": "r²SCAN", "starting_structure": "a calculated one from the Alexandria database"}, "values": {"mean_charges_e": {"Ag": 0.21, "Au": -0.29, "Zn": 0.63}, "charges_of_unlike_sites_e": {"Au1": -0.22, "Au2": -0.22, "Au3": -0.4}, "mean_basin_volumes_Å3": {"Ag": 15.9, "Au": 19.1, "Zn": 11.1}}, "ground_state": {"method": "r²SCAN", "program": "our DFT code", "energy_above_hull_meV_per_atom": 1, "magnetic_order": "none"}, "run_times": {"this_property": ["Our DFT code, r²SCAN single point with Bader charges (10 atoms, 576 k-points): 44 s on 4 vCPUs (Intel Xeon)."]}}